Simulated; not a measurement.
{"material": "amorphous As₄₁Ge₂₈Te₂₄Se₇", "family": "selector and phase-change alloys", "design": {"base": "As", "second": "Ge", "second_percent": 28, "third": "Se", "third_percent": 7, "fourth": "Te", "fourth_percent": 24}, "nominal_atomic_percent": {"As": 41.0, "Ge": 28.0, "Se": 7.0, "Te": 24.0}, "method": "A learned potential (a NEP) cooled 6 melts of about 100 atoms (starting temperature 1200 K) at 0.7 K/ps, under 0.3 GPa, and another, PET-MAD, annealed them. r²SCAN+rVV10 then relaxed each glass's atoms and volume at 0 K. The melts were cooled under a load, which was chosen to bring six trial glasses near their measured densities. So fast a quench leaves more disorder than a real glass has, and the composition may really crystallise or unmix. The cells were relaxed in r²SCAN+rVV10 at one k-point, without spin, first by VASP and then more tightly by our DFT code, which moved a cell's atoms by up to 0.14 Å. The density, the neighbours, the spectrum and HSE06's levels are our DFT code's, of the cells as it left them. The moduli, the formation energy and any dielectric constant are VASP's, of the cells as VASP had left them. A cell counts as relaxed if no force is over 0.15 eV/Å. A learned potential proposes how the ions follow a strain or a field, and directions in which it slides are pinned. That can leave one cell's modulus a fifth too high. The moduli are Voigt's averages, an upper bound. Neighbours are counted within 0.4 Å of the sum of their covalent radii but not across four-membered rings, and their means are over the atoms. The mean bond length averages each kind of bond's median. The formation energy is from the elements' crystals and molecules, whose runs had their own cutoff and k-meshes, with no correction. The electrons' responses are plain r²SCAN's. The spectrum is our DFT code's, of independent electrons on a 2×2×2 mesh, with the empty bands raised by HSE06's shift. Tauc's line is fitted where α is 100,000 to 400,000 per cm. The index is at 1550 nm, from that spectrum alone. The index leaves out the defects' absorption, below the Tauc gap or under 0.25 eV in r²SCAN. A nearly gapless cell's index can be a fifth from the others'. In plain r²SCAN the mean gap of the cells is 0.47 eV at Γ, but 0.23 eV on the spectrum's mesh, so a gap at Γ can overstate a cell's band gap.", "check_against_measurements": {"summary": "Against measurements on chalcogenide films and glasses, this method's mean error, and its root-mean-square error in a change, were: density 3% low and 4% (32 cases, and 1 with no value); Young's modulus 14% low and 20% (32 cases); index 7% high and 11% (18 cases); dielectric constant κ 4% high and 24% (8 cases, and 2 with no value); Tauc gap 22% low and 29% (27 cases). Over amorphous materials of all sorts, they were 1% high and 2% for 50 bond lengths, and 1% high and 13% for 53 coordination numbers. Between like materials the Tauc gap did no better than predicting no change. There were too few cases to judge dielectric constant κ. No formation energy or thermal conductivity was compared. The check didn't have our DFT code's relaxation, spectra and levels, so the errors with those are untested.", "properties": {"density": {"bar": "met", "least_change_taken_as_resolved": "10%"}, "Young's modulus": {"bar": "missed, with an error in a change of 20%, against a bar of 13% and 44% for predicting no change", "least_change_taken_as_resolved": "22%"}, "refractive index": {"bar": "missed, with an error in a change of 11%, against a bar of 3.5% and 22% for predicting no change", "least_change_taken_as_resolved": "13%"}, "mean bond length": {"bar": "missed, with an error in a change of 2.7% among films, against a bar of 2% and 22% for predicting no change", "least_change_taken_as_resolved": "4%"}, "mean coordination number": {"bar": "missed, with an error in a change of 13% (15% among films), against a bar of 10% and 69% for predicting no change", "least_change_taken_as_resolved": "17%"}}, "failed": {"Tauc gap, between like materials": "an error in a change of 29%, against a bar of 9% and 24% for predicting no change"}}, "density_g_per_cm3": {"mean": 5.149, "standard_error": 0.034, "cells": 6}, "youngs_modulus_gpa": null, "refractive_index": {"mean": 4.281, "standard_error": 0.072, "cells": 6}, "tauc_gap_ev": {"mean": 0.607, "standard_error": 0.039, "cells": 6}, "mean_coordination": {"mean": 2.977, "standard_error": 0.011, "cells": 6}, "mean_bond_length_angstrom": {"mean": 2.54, "standard_error": 0.004, "cells": 6}, "formation_energy_ev_per_atom": {"mean": 0.067, "standard_error": 0.003, "cells": 6}, "reuss_lower_bound_on_youngs_modulus_gpa": null, "neighbours": {"As": {"As": {"number": 1.724, "median_distance_angstrom": 2.483}, "Ge": {"number": 0.947, "median_distance_angstrom": 2.485}, "Se": {"number": 0.061, "median_distance_angstrom": 2.426}, "Te": {"number": 0.313, "median_distance_angstrom": 2.646}}, "Ge": {"As": {"number": 1.387, "median_distance_angstrom": 2.485}, "Ge": {"number": 0.571, "median_distance_angstrom": 2.522}, "Se": {"number": 0.435, "median_distance_angstrom": 2.422}, "Te": {"number": 1.381, "median_distance_angstrom": 2.656}}, "Se": {"As": {"number": 0.357, "median_distance_angstrom": 2.426}, "Ge": {"number": 1.738, "median_distance_angstrom": 2.422}}, "Te": {"As": {"number": 0.535, "median_distance_angstrom": 2.646}, "Ge": {"number": 1.611, "median_distance_angstrom": 2.656}, "Te": {"number": 0.042, "median_distance_angstrom": 2.814}}}, "spectrum": {"note": "Near and below the gap it includes the defect states that so fast a quench leaves. There one cell's transition can dominate, and so coarse a mesh can exaggerate it. Points that those lowest transitions dominate are left out.", "photon_energy_ev": [0.1, 1.1, 1.6, 2.1, 2.6, 3.1, 3.6], "epsilon_2": [0.0, 6.029, 9.402, 11.841, 13.521, 14.712, 14.762]}, "each_cells_hse06_gap_between_levels_at_gamma_ev": [0.567, 0.63, 0.81, 0.905, 0.574, 0.696], "hse06_shift_of_the_spectrum_ev": 0.294, "each_cells_refractive_index": [4.384, 4.527, 4.362, 4.247, 4.12, 4.061], "notes_on_the_results": {"why_null": "Values of youngs_modulus_gpa and reuss_lower_bound_on_youngs_modulus_gpa that aren't known to be sound are left out.", "remarks": ["Cell 1 gave no response to a field. As VASP had left it, its ε∞ was very uneven or far too large, as a level in the gap can make it, and is left out.", "Cell 2 gave no response to a field. As VASP had left it, its Born charges missed their sum rule by over 0.1 e an atom, as a stalled run's can, and it is left out.", "Cell 3 gave no response to a field. As VASP had left it, its Born charges missed their sum rule by over 0.1 e an atom, as a stalled run's can, and it is left out.", "Cell 4 gave no response to a field. The electrons didn't reach self-consistency.", "HSE06's highest filled and lowest empty levels at Γ may be a defect's.", "HSE06's shift is how much further apart it puts the six levels on each side of the gap, on average, than r²SCAN does.", "Tauc's line is fitted to the cells' mean r²SCAN spectrum of independent electrons, raised by HSE06's shift, where α is 100,000 to 400,000 cm⁻¹.", "The cells that have a spectrum have a mean density of 5.149 g/cm³.", "These cells' mean spectrum absorbs at the index's wavelength (α is about 40,000 cm⁻¹), so that figure is the real part."]}, "run_times": ["melt and quench on a learned NEP in LAMMPS, and an anneal on PET-MAD-S 1.6, 6 runs (97 to 103 atoms): 899 to 1,317 s each on 4 vCPUs (AMD EPYC).", "r²SCAN+rVV10 relaxation in our DFT code, 6 runs (97 to 103 atoms): 68 to 127 s each on 8 vCPUs (AMD EPYC).", "r²SCAN optical spectrum and HSE06 levels in our DFT code, 6 runs (97 to 103 atoms): 133 to 194 s each on 16 vCPUs (AMD EPYC, Intel Xeon)."]}